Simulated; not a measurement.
{"formula": "Cu2ZnGeSe4", "space_group": "I-42m", "property": "point defect", "of": {"defect": "Zn on Cu's site"}, "method": {"name": "HSE06 supercell at one k-point, with the atoms relaxed from where r²SCAN left them after a search in PBEsol, and corrected for its size, with r²SCAN's changes of energy in a larger supercell of 128 atoms", "program": "VASP 6.6.1, with our DFT code for the band gap and the permittivities, and pydefect 0.10.1 for the correction", "known_error": "This sort of defect wasn't checked systematically, but donors' levels deeper than 0.1 eV were 0.3 eV from measured ones on average, and anion vacancies' 0.5 eV; those tests had no larger supercell, no relaxation in the hybrid and no host whose gap r²SCAN closes."}, "notes": ["Charges from +1 to −1 were calculated, in a supercell of 48 atoms whose images lie 10.4 Å apart. There, at one mean-value k-point, away from Γ, VASP relaxed eight defect structures with PBEsol, and then, with r²SCAN, the best at each charge that the defect held. A relaxation stops, often at its first step in the second functional, once it is predicted to gain under 4 meV more in the first or 8 meV in the second, and that gain is counted. One that runs out of steps may have up to 50 meV left. The size correction (after Kumagai and Oba) uses a static permittivity of 12.8 to 13.3 by axis, from our DFT code's perturbation theory with r²SCAN. That functional gives this crystal a direct gap of only 0.09 eV, so the permittivity is a rough one, from a coarse k-mesh that avoids the points of high symmetry.", "A shallow level's depth isn't the hybrid's own, since the model takes its mass and permittivity from the study in r²SCAN.", "The remaining notes are on the crystal's structure and ground state.", "Another structure of this formula, one from our own calculations in space group I-4, lies 5 meV per atom below the crystal.", "r²SCAN puts Cu's and Ag's filled d levels too high, so such a compound's gap is typically 0.6 to 1.1 eV too narrow, and can close."], "caution": "Some of these results are doubtful; see the notes after them.", "structure": {"cell": {"a": 5.58, "c": 11.187}, "sites": [["Cu", "4d", 0, 0.5, 0.25], ["Zn", "2a", 0, 0, 0], ["Ge", "2b", 0, 0, 0.5], ["Se", "8i", 0.2451, 0.2451, 0.3709]], "relaxed_in": "r²SCAN", "starting_structure": "a calculated one from the Materials Project"}, "values": {"host_band_gap_eV": 0.93, "stable_charges": [1, 0], "transition_levels": [{"charges": "+1/0", "above_valence_band_eV": 0.93, "below_conduction_band_eV": 0.0, "kind": "shallow donor"}]}, "ground_state": {"method": "r²SCAN", "program": "our DFT code", "energy_above_hull_meV_per_atom": 8, "magnetic_order": "none"}, "notes_on_the_results": {"notes": ["VASP then relaxed the perfect cell and two of the defect's structures in HSE06, on the same lattice. The perfect cell's atoms moved by up to 0.04 Å, which gained 0.13 eV, and the defect's structures were given the same moves beforehand. The valence-band top is the perfect cell's highest level, moved by r²SCAN's step from its k-point to the true top. The gap of 0.93 eV is HSE06's by our DFT code on r²SCAN's structure, plus the 0.13 eV by which relaxing widened it at the cell's k-point.", "With r²SCAN, VASP also relaxed the states that are stable or nearly so in a larger supercell, of 128 atoms whose images lie 15.8 Å apart, and corrected them likewise. That changed their energies by 0.00 eV at +1. HSE06 wasn't run in that cell, and its energies at those charges are given the same changes.", "As the Fermi level rises through the gap, the defect's charge goes from +1 to 0. (+1/0) is shallow: no deeper state of its electron was found, and a hydrogen-like model with a calculated band mass of 0.088 free-electron masses binds it by under 0.01 eV. No negative state was found to be stable in the gap.", "Counting from the valence-band top, the study from r²SCAN's energies, in HSE06's gap of 0.80 eV on r²SCAN's structure, has (+1/0) shallow, under 0.01 eV from the conduction-band bottom by a hydrogen-like model.", "At a charge of +1, it has 4 Se at 2.44 Å, where Cu had 4 Se at 2.41 Å.", "The defect's own relaxation in HSE06 gained 0.01 eV at +1 and 0.05 eV at 0.", "At a charge of −1 the extra electrons spread widely from each of the search's usual starting structures that settled in PBEsol, whose conduction band lies too low. So four distorted starting structures were relaxed again at a k-point where that band lies 0.24 eV higher. None gave a settled structure with those electrons localised in the gap. A DX centre isn't ruled out.", "With so narrow a gap in r²SCAN the bands are far from parabolic, so the band mass is rough, and so is a shallow level's depth. Only the nearest neighbours are listed, so longer bonds may be left out."]}, "run_times": {"this_property": ["Our DFT code, r²SCAN single point (8 atoms, 75 k-points): 7 s on 4 vCPUs (AMD EPYC).", "Our DFT code, HSE06 single point with band energies, 2 runs (8 atoms, 5×5×5 k-mesh): 74 s (bands at 2 k-points) and 80 s (bands at 3 k-points) on 16 vCPUs (AMD EPYC).", "Our DFT code, HSE06 single point (8 atoms, 5×5×5 k-mesh): 39 s on 16 vCPUs (AMD EPYC).", "Our DFT code, r²SCAN single point with band energies (8 atoms, 147 k-points, bands at 4 k-points): 9 s on 4 vCPUs (AMD EPYC).", "Our DFT code, r²SCAN DFPT permittivity and Born charges with their ground state (8 atoms, 75 k-points): 11 min on 4 vCPUs (AMD EPYC).", "Our DFT code, r²SCAN DFPT Γ-point phonons with their ground state (8 atoms, 75 k-points): 12 min on 16 vCPUs (AMD EPYC).", "pydefect, finite-size charge corrections, 11 runs: 2 to 4 s each on 4 vCPUs (AMD EPYC), summing to 29 s.", "Its runs, timed or not, include those on the perfect crystal, and the semilocal search for the defect's structures."]}}